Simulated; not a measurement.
{"property": "adsorption energy", "adsorbate": "MeCHO", "adsorbate_name": "acetaldehyde", "adsorbate_formula": "C2H4O", "surface": "bare TiN(100)", "series": ["Adsorption of aldehydes and ketones on bare TiN(100), changing the groups on the carbonyl", "Adsorption of MeCHO on the metals, nitrides and oxides that meet in selective deposition, changing the surface"], "definition": "The energy of the slab with one adsorbate, less those of the relaxed clean slab and the free adsorbate, so that a negative one means binding. It has no zero-point, thermal or spin–orbit term.", "method": "Plane-wave PAW DFT in our DFT code, with a dipole correction and Gaussian smearing of 0.2 eV, extrapolated to none. r²SCAN+rVV10 relaxed the slabs at a cutoff of 570 eV with a shifted 2×2 mesh, and their energies are single points with a Γ-centred 3×3 mesh. rev-vdW-DF2 and vdW-DF2 each relaxed the lowest structure and its references again, with no search of its own (so a looser form may be lower in it) and with the slab scaled to its own lattice, at 510 eV (570 for vdW-DF2). VASP 6.6.1 repeated the main single points at 600 eV, from two starts of the spins and with a free moment. Its slabs had real-space projectors, and each of their starts began with a rough run in RPBE. In at least one of VASP's single points the second start didn't finish, so the first was taken. The free adsorbate is in a box, at Γ with 0.01 eV of smearing. Our DFT code's cutoffs are the middle of a smooth edge, and its single points have its search for lower electronic states. The slab's runs have no spin.", "slab": "The slab was cut from the bulk crystal, with 4 atomic layers. The lowest 2 are held at the bulk's places. Its cell has 52 Ti and 52 N, and one adsorbate on one side, which is 0.86 per nm².", "search": "The learned potential PET-MAD with D3 and another learned potential proposed poses from 240 starts and 48 further moves. DFT took a few steps in 10 trials, and went on to relax 2. The search was for the whole molecule, and didn't look for its reactions, whose products may lie much lower. Starts were put in contact, so a barrier may lie between the gas and a structure here.", "known_errors": "Against 5 measured energies of small molecules on RuO₂, IrO₂ and TiN, r²SCAN+rVV10 failed our check. It missed them by 0.47 eV on average (41% of their mean), mostly binding too strongly. The other methods' errors in the energies were 31% in rev-vdW-DF2, 17% in vdW-DF2 and 36% in RPBE. Against the RPA on its own structures, on Cu, Ru, Mo and TiN, r²SCAN+rVV10 bound molecules more strongly by 0.42 eV on average (44%, in 38 cases), and atoms and radicals by 0.45 eV (12%, in 17). rev-vdW-DF2 did so by 21% and 13%. In 70 random cases, two searches that were at least as thorough as this one differed by over 0.05 eV in five (by up to 1.2 eV, or about 50%), and in a sixth only one of them found a minimum with the molecule whole. So a lower structure is missed in a few per cent or more. In 25 cases, 1.3 to 2 times the area moved the energy by 0.02 eV on average (1%), and 0.19 at most. On ten metallic faces two more held layers moved CO's and O's energies by 0.06 eV on average (2%), and by 0.13 at most. ", "adsorption_energy_eV": {"r²SCAN+rVV10": -1.44, "rev-vdW-DF2": -1.05, "vdW-DF2": -1.07, "r²SCAN+rVV10 in VASP": -1.46}, "agreement": "The 3 functionals agree on the sign. They span 0.39 eV, or 27% of r²SCAN+rVV10's value.", "log10_of_the_desorption_rate_per_s": {"about": "Only an estimate, which takes the binding energy for the barrier. Its prefactor of 1e16 per second is assumed, and could be off by two or three powers of ten. Each 0.1 eV of error in the energy is about another, and r²SCAN+rVV10 mostly binds too strongly, so the true rate is probably higher, and may lie outside the range. A reaction may come first.", "150 °C": {"r²SCAN+rVV10": -1, "range_over_the_functionals": [-1, 3]}, "300 °C": {"r²SCAN+rVV10": 3, "range_over_the_functionals": [3, 7]}}, "in_r²SCAN+rVV10": {"geometry": {"about": "A bond here is a distance within 0.4 Å of the sum of two covalent radii, or 0.3 Å with H.", "binding": "Its O is bonded to 1 Ti of the surface; 1 of its C is bonded to 1 Ti of the surface.", "bonds_to_the_surface": {"adsorbate O (which had bonds to 1 C) to surface Ti (which had 5 N among its neighbours)": {"ang": [1.83], "bond_index_ICOBI": [1.04]}, "adsorbate C (which had bonds to 1 C, 1 H and 1 O) to surface Ti (which had 5 N among its neighbours)": {"ang": [2.24], "bond_index_ICOBI": [0.65]}}, "height_of_its_lowest_O_over_the_outermost_N_and_Ti_ang": 1.99, "its_most_changed_bonds_free_and_adsorbed_ang": {"C–O": [[1.203, 1.433]], "C–C": [[1.495, 1.514]], "C–H": [[1.087, 1.1], [1.114, 1.104], [1.093, 1.097], [1.093, 1.094]]}, "angles_free_and_adsorbed_deg": {"at its bonded C": [[115.0, 120.3, 124.7], [107.2, 109.4, 109.6]]}, "largest_move_in_the_slab_but_for_H_ang": {"Ti": 0.35}, "shortest_distance_to_its_periodic_images_ang": 7.82}, "parts_of_the_energy_eV": {"straining_the_slab": 1.25, "straining_the_adsorbate": 2.55, "joining_the_two_in_those_shapes": -5.24}, "rVV10's_term_within_the_whole_eV": -0.27, "bader_charges_e": {"net_on_the_adsorbate's_atoms": -0.99, "at_its_closest_bonds_before_and_after": {"adsorbate O (which had bonds to 1 C)": [-1.17, -1.09], "adsorbate C (which had bonds to 1 C, 1 H and 1 O)": [1.09, 0.19], "surface Ti (which had 5 N among its neighbours)": [1.84, 2.04]}}, "dipole_of_the_free_adsorbate_debye": 2.85, "work_function_clean_and_covered_eV": [2.78, 3.31], "d_band_centre_of_the_clean_site_from_the_fermi_level_eV": {"Ti": 0.83}, "other_relaxed_structures": [{"binding": "Its O is bonded to 1 Ti of the surface; 1 of its C is bonded to 1 N and 1 Ti of the surface; 1 of its H is bonded to 1 Ti of the surface.", "closest_bonds": ["adsorbate O (which had bonds to 1 C) to surface Ti (which had 5 N among its neighbours), 1.95 Å", "adsorbate C (which had bonds to 1 C, 1 H and 1 O) to surface N (which had bonds to 5 Ti), 1.50 Å"], "energy_from_the_same_zero_eV": -1.05}], "structure": {"about": "In Å, from the slab's nearest atom, with z along the outward normal.", "cell_ang": [[10.77, 0.0, 0.0], [0.0, 10.77, 0.0], [0.0, 0.0, 27.0]], "adsorbate": ["C 0.28 2.69 2.76", "C 1.06 1.72 1.90", "O 0.30 0.52 1.73", "H -0.65 3.00 2.25", "H 0.86 3.59 2.96", "H -0.03 2.25 3.71", "H 2.00 1.44 2.42"], "nearest_atoms_of_the_slab": ["Ti 0.00 0.00 0.00", "Ti 1.64 2.46 -0.14", "N -0.46 2.09 -0.32", "N 2.11 0.38 -0.30", "Ti -0.84 4.14 -0.35", "N -2.07 -0.42 -0.21", "N 0.41 -2.08 -0.20", "N 1.23 4.54 -0.19", "N -2.91 3.72 -0.20", "N 3.72 2.88 -0.19", "Ti -2.50 1.65 -0.36", "Ti 4.15 0.81 -0.35", "Ti 2.48 -1.67 -0.36"]}}, "as_the_other_functionals_relaxed_it": {"rev-vdW-DF2": {"lattice_longer_by_percent": 0.1, "bond_from_its_O_to_Ti_ang": 1.84}, "vdW-DF2": {"lattice_longer_by_percent": 2.5, "bond_from_its_O_to_Ti_ang": 1.85}}, "orbital_levels_from_the_vacuum_eV": {"about": "An empty level within 1.2 eV of the vacuum is left out.", "r²SCAN+rVV10": {"free_adsorbate": {"highest_filled": -6.19, "lowest_empty": -1.66}}}, "runs_below": "They are those on the slab with its adsorbate, and any that ran out of memory. The references' had like inputs, and are left out with their warnings. The first steps were stopped after six on purpose, which our DFT code can call a failure.", "run_times": ["relaxations with a learned potential, and not DFT (111 atoms): 32 s on one shared H100.", "search for poses with the learned potential PET-MAD-S 1.6.0 and D3 (111 atoms): 1,317 s on 16 vCPUs (AMD EPYC).", "r²SCAN+rVV10 first steps from several poses in our DFT code, 3 runs (111 atoms): 415 to 1,360 s each on 8 vCPUs (AMD EPYC, Intel Xeon).", "r²SCAN+rVV10 single point in our DFT code, 2 runs (111 atoms): 226 to 365 s each on 16 vCPUs (AMD EPYC).", "run in our DFT code that needed more memory: 362 s on 8 vCPUs (AMD EPYC).", "rev-vdW-DF2 relaxation in our DFT code (111 atoms): 144 s on 8 vCPUs (AMD EPYC).", "rev-vdW-DF2 single point in our DFT code (111 atoms): 82 s on 16 vCPUs (AMD EPYC).", "vdW-DF2 relaxation in our DFT code (111 atoms): 186 s on 8 vCPUs (AMD EPYC).", "vdW-DF2 single point in our DFT code (111 atoms): 88 s on 16 vCPUs (AMD EPYC)."]}